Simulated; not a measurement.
{"material": "amorphous Mg₀.₇Ga₀.₃O₁.₁₅ on 3C-SiC", "family": "amorphous insulators on silicon, germanium and other cubic channels", "design": {"channel": "3C-SiC", "host": "Mg", "guest": "Ga", "share": 0.3, "nitrogen": 0}, "what": "one periodic stack of amorphous Mg₀.₇Ga₀.₃O₁.₁₅ and 3C-SiC(001), with two interfaces", "formula": "Ga14Mg33C60O74Si70", "method": "A stack is periodic, with two abrupt interfaces on 3C-SiC(001), and has no native oxide, interlayer, hydrogen or fixed charge. Both of the channel's faces end in Si. The insulator has just enough extra anions to take the electrons of the faces' cut bonds. The insulator was melted and quenched between the faces by the learned potential PET-MAD, with every mass set to 25 u, under restraints that keep the channel whole, its back bonds free of anions, the anions apart and the film unpolarised. Then r²SCAN relaxed it for up to about eight steps at one k-point, with the channel's inner planes held, and lined up the two sides by the potentials at their atoms. The insulator's edges are medians over 6 cells of the glass alone, which PET-MAD quenched and r²SCAN relaxed. They are from PBE0 with 1/ε∞ of exact exchange, in one snapshot of PET-MAD's zero-point and 300 K vibrations. The channel's edges are HSE06's at r²SCAN's lattice, with the valence edge raised as spin–orbit coupling raises r²SCAN's. The code is our DFT code, but for the channel's lattice and spin–orbit shift and the glass's ε∞, which are VASP's.", "check_against_measurements": {"summary": "This method failed its check, against internal photoemission from one group on 12 channels and photoemission from seven groups on silicon. Between channels, a change in the insulator's conduction edge over the channel's valence edge was 0.68 eV off (root mean square), where 0.5 was allowed and predicting no change gives 0.70. A change of insulator was 0.69 eV off for electrons, against 0.64, and 0.87 for holes, against 0.92. Without silica, both were about twice as far off as predicting no change. Against internal photoemission, the conduction edges of insulators other than silica lay 0.5 eV too low on silicon, on average, and 0.5 eV too high on germanium. Barriers for holes were 0.7 eV too high on average, and Al₂O₃'s and HfO₂'s on silicon 0.9 to 2.3 eV too high. Nine of the alloy channels weren't compared, SiGe among them. The channel's gap, which the barrier for electrons subtracts, is unchecked, as are the density, the permittivity and the bonds.", "properties": {}}, "caveats": ["The potential feels no long-range field, and it sets where the ions near the interface end up, and so the interface's dipole. Melting eight pairs again in r²SCAN moved their mean barriers by up to 0.7 eV, and the standard errors leave that out.", "A stack has a gap if r²SCAN gives it over 0.3 eV at its one k-point. The others are averaged in, and the mean is unsound if they are the majority.", "By our own rule, a cell is partly crystallised if its cations' strongest Bragg peak is over half a perfect crystal's. Glassy ones have 0.15 to 0.4 of it, and some lie between.", "The hybrid's gaps of these glasses can miss those of real films by about 2 eV either way. Silica's is 9.9 eV against a measured 8.9 (Afanas'ev and Stesmans, 2000)."], "this_stack": {"electron_barrier_ev": 2.093, "hole_barrier_ev": 1.03, "r2scan_gap_at_one_k_point_ev": 1.918}, "mean_of_all_stacks": {"electron_barrier_ev": 2.11, "hole_barrier_ev": 1.013, "percent_with_a_gap": 100.0}, "partly_crystallised": false, "strongest_bragg_peak_of_the_cations": 0.278, "mean_atom_of_the_channel_faces": {"bonds_to_insulator_anions": 2.0, "bonds_to_insulator_cations": 0.05, "bonds_along_the_face": 0.0, "share_with_under_four_bonds": 0.0}, "largest_force_left_ev_angstrom": 0.037, "quench_ps": 13.8, "structure_from_learned_potential": {"lattice_angstrom": [[8.708, 4.354, 0.0], [-4.354, 8.708, 0.0], [0.0, 0.0, 30.836]], "sites_fractional": [["Si", 0.0227, 0.0062, 0.4178], ["Si", 0.3039, 0.1015, 0.4203], ["Si", 0.1739, 0.3926, 0.4286], ["Si", 0.531, 0.5022, 0.4287], ["Si", 0.3678, 0.7974, 0.4278], ["Si", 0.7321, 0.916, 0.4284], ["Si", 0.5939, 0.2017, 0.4217], ["Si", 0.8892, 0.2981, 0.42], ["Si", 0.8101, 0.6103, 0.4201], ["Si", 0.0868, 0.6956, 0.4193], ["C", 0.2467, 0.2537, 0.3893], ["C", 0.3499, 0.9467, 0.3881], ["C", 0.4466, 0.6488, 0.395], ["C", 0.5514, 0.3543, 0.3887], ["C", 0.6539, 0.05, 0.3904], ["C", 0.7543, 0.7627, 0.3891], ["C", 0.8463, 0.452, 0.3871], ["C", 0.9505, 0.1518, 0.3862], ["C", 0.0534, 0.8502, 0.3851], ["C", 0.1444, 0.5434, 0.3889], ["Si", 0.1016, 0.2026, 0.3519], ["Si", 0.203, 0.8995, 0.3512], ["Si", 0.2992, 0.5963, 0.3551], ["Si", 0.398, 0.3038, 0.3537], ["Si", 0.5022, 0.9969, 0.3537], ["Si", 0.5985, 0.7045, 0.3554], ["Si", 0.6984, 0.4009, 0.3519], ["Si", 0.8, 0.0994, 0.3521], ["Si", 0.9008, 0.8032, 0.3515], ["Si", 0.999, 0.4983, 0.352], ["C", 0.15, 0.05, 0.3177], ["C", 0.45, 0.15, 0.3177], ["C", 0.35, 0.45, 0.3177], ["C", 0.65, 0.55, 0.3177], ["C", 0.55, 0.85, 0.3177], ["C", 0.85, 0.95, 0.3177], ["C", 0.75, 0.25, 0.3177], ["C", 0.05, 0.35, 0.3177], ["C", 0.95, 0.65, 0.3177], ["C", 0.25, 0.75, 0.3177], ["Si", 0.0, 0.0, 0.2824], ["Si", 0.3, 0.1, 0.2824], ["Si", 0.2, 0.4, 0.2824], ["Si", 0.5, 0.5, 0.2824], ["Si", 0.4, 0.8, 0.2824], ["Si", 0.7, 0.9, 0.2824], ["Si", 0.6, 0.2, 0.2824], ["Si", 0.9, 0.3, 0.2824], ["Si", 0.8, 0.6, 0.2824], ["Si", 0.1, 0.7, 0.2824], ["C", 0.25, 0.25, 0.2471], ["C", 0.35, 0.95, 0.2471], ["C", 0.45, 0.65, 0.2471], ["C", 0.55, 0.35, 0.2471], ["C", 0.65, 0.05, 0.2471], ["C", 0.75, 0.75, 0.2471], ["C", 0.85, 0.45, 0.2471], ["C", 0.95, 0.15, 0.2471], ["C", 0.05, 0.85, 0.2471], ["C", 0.15, 0.55, 0.2471], ["Si", 0.1, 0.2, 0.2118], ["Si", 0.2, 0.9, 0.2118], ["Si", 0.3, 0.6, 0.2118], ["Si", 0.4, 0.3, 0.2118], ["Si", 0.5, 1.0, 0.2118], ["Si", 0.6, 0.7, 0.2118], ["Si", 0.7, 0.4, 0.2118], ["Si", 0.8, 0.1, 0.2118], ["Si", 0.9, 0.8, 0.2118], ["Si", 1.0, 0.5, 0.2118], ["C", 0.15, 0.05, 0.1765], ["C", 0.45, 0.15, 0.1765], ["C", 0.35, 0.45, 0.1765], ["C", 0.65, 0.55, 0.1765], ["C", 0.55, 0.85, 0.1765], ["C", 0.85, 0.95, 0.1765], ["C", 0.75, 0.25, 0.1765], ["C", 0.05, 0.35, 0.1765], ["C", 0.95, 0.65, 0.1765], ["C", 0.25, 0.75, 0.1765], ["Si", 0.0, 0.0, 0.1412], ["Si", 0.3, 0.1, 0.1412], ["Si", 0.2, 0.4, 0.1412], ["Si", 0.5, 0.5, 0.1412], ["Si", 0.4, 0.8, 0.1412], ["Si", 0.7, 0.9, 0.1412], ["Si", 0.6, 0.2, 0.1412], ["Si", 0.9, 0.3, 0.1412], ["Si", 0.8, 0.6, 0.1412], ["Si", 0.1, 0.7, 0.1412], ["C", 0.25, 0.25, 0.1059], ["C", 0.35, 0.95, 0.1059], ["C", 0.45, 0.65, 0.1059], ["C", 0.55, 0.35, 0.1059], ["C", 0.65, 0.05, 0.1059], ["C", 0.75, 0.75, 0.1059], ["C", 0.85, 0.45, 0.1059], ["C", 0.95, 0.15, 0.1059], ["C", 0.05, 0.85, 0.1059], ["C", 0.15, 0.55, 0.1059], ["Si", 0.1004, 0.2004, 0.0732], ["Si", 0.1995, 0.8955, 0.071], ["Si", 0.2986, 0.6003, 0.068], ["Si", 0.3992, 0.3009, 0.073], ["Si", 0.501, 0.9942, 0.0715], ["Si", 0.5996, 0.6997, 0.0676], ["Si", 0.7017, 0.4006, 0.0717], ["Si", 0.7988, 0.0962, 0.072], ["Si", 0.8954, 0.7987, 0.0688], ["Si", 0.0028, 0.5016, 0.0699], ["C", 0.147, 0.0488, 0.0397], ["C", 0.4529, 0.1501, 0.0407], ["C", 0.348, 0.4439, 0.0347], ["C", 0.6534, 0.545, 0.0322], ["C", 0.5427, 0.8489, 0.0307], ["C", 0.84, 0.95, 0.0332], ["C", 0.7538, 0.248, 0.0391], ["C", 0.055, 0.3474, 0.0366], ["C", 0.9497, 0.6489, 0.0311], ["C", 0.2457, 0.7502, 0.0285], ["Si", 0.9951, 0.0117, 0.0047], ["Si", 0.303, 0.0969, 0.0104], ["Si", 0.2049, 0.3758, 0.9994], ["Si", 0.5033, 0.4735, 0.0006], ["Si", 0.387, 0.8195, 0.9908], ["Si", 0.6804, 0.9223, 0.9933], ["Si", 0.6014, 0.2025, 0.0071], ["Si", 0.9052, 0.2872, 0.0054], ["Si", 0.8126, 0.5662, 0.9963], ["Si", 0.083, 0.7297, 0.9938], ["Mg", 0.0437, 0.1793, 0.5547], ["O", 0.4354, 0.1514, 0.6203], ["O", 0.2209, 0.3187, 0.8121], ["O", 0.7317, 0.6063, 0.6111], ["Mg", 0.2292, 0.8643, 0.5117], ["O", 0.9906, 0.8597, 0.6394], ["O", 0.9497, 0.5061, 0.6652], ["O", 0.8598, 0.4157, 0.9761], ["O", 0.2507, 0.0291, 0.8005], ["O", 0.6737, 0.9516, 0.7073], ["Mg", 0.5957, 0.6752, 0.9318], ["Ga", 0.2995, 0.1145, 0.5804], ["O", 0.0885, 0.663, 0.9454], ["O", 0.5131, 0.1825, 0.6979], ["Mg", 0.1636, 0.3222, 0.747], ["O", 0.2469, 0.4239, 0.634], ["Ga", 0.828, 0.4456, 0.5878], ["O", 0.1619, 0.0494, 0.4464], ["Mg", 0.5548, 0.4649, 0.6109], ["O", 0.0212, 0.3392, 0.4489], ["O", 0.2133, 0.7466, 0.4497], ["O", 0.9345, 0.9319, 0.7936], ["O", 0.3929, 0.8282, 0.7531], ["Ga", 0.9331, 0.6766, 0.9079], ["O", 0.4632, 0.8752, 0.849], ["Ga", 0.4266, 0.9635, 0.7972], ["O", 0.7425, 0.2506, 0.4491], ["O", 0.1321, 0.0881, 0.607], ["O", 0.7938, 0.6373, 0.9495], ["O", 0.647, 0.0793, 0.9766], ["Mg", 0.5727, 0.5662, 0.5219], ["O", 0.6148, 0.6402, 0.872], ["Ga", 0.6505, 0.195, 0.835], ["O", 0.1179, 0.2337, 0.6859], ["Mg", 0.1158, 0.9134, 0.7735], ["Mg", 0.5277, 0.0047, 0.6595], ["O", 0.4476, 0.1521, 0.4472], ["O", 0.3966, 0.8527, 0.6495], ["O", 0.8344, 0.7325, 0.7042], ["Mg", 0.2738, 0.5839, 0.9267], ["O", 0.6791, 0.9159, 0.4773], ["O", 0.0061, 0.3752, 0.5873], ["O", 0.0668, 0.9676, 0.5308], ["Mg", 0.0943, 0.4854, 0.8274], ["O", 0.4293, 0.5762, 0.7911], ["O", 0.2608, 0.4238, 0.4698], ["Mg", 0.9287, 0.7355, 0.8189], ["O", 0.15, 0.9429, 0.7122], ["O", 0.7014, 0.3248, 0.6114], ["O", 0.9293, 0.5575, 0.8608], ["Mg", 0.4091, 0.9671, 0.9059], ["O", 0.5639, 0.1775, 0.5292], ["Ga", 0.7237, 0.2727, 0.516], ["O", 0.3819, 0.7791, 0.9383], ["O", 0.4333, 0.4777, 0.5601], ["Mg", 0.7257, 0.4717, 0.8565], ["O", 0.6585, 0.8528, 0.9474], ["Mg", 0.91, 0.0219, 0.8537], ["Mg", 0.3276, 0.2511, 0.6689], ["Ga", 0.6509, 0.1191, 0.7332], ["O", 0.7939, 0.3152, 0.8197], ["O", 0.5545, 0.3308, 0.978], ["O", 0.852, 0.1528, 0.5343], ["O", 0.9605, 0.1535, 0.9764], ["Mg", 0.796, 0.8647, 0.7518], ["Mg", 0.3784, 0.7968, 0.587], ["Mg", 0.5335, 0.3774, 0.7152], ["O", 0.6986, 0.4667, 0.7397], ["O", 0.2534, 0.2221, 0.9808], ["O", 0.0463, 0.1532, 0.8739], ["O", 0.1748, 0.4236, 0.9507], ["Mg", 0.6139, 0.6218, 0.7687], ["O", 0.221, 0.6671, 0.7063], ["Ga", 0.2997, 0.8449, 0.6982], ["Mg", 0.43, 0.676, 0.8497], ["Mg", 0.0183, 0.6894, 0.6825], ["O", 0.8172, 0.1972, 0.7331], ["O", 0.315, 0.1355, 0.891], ["O", 0.4582, 0.5627, 0.9605], ["Mg", 0.8699, 0.9616, 0.5127], ["O", 0.5514, 0.7548, 0.5506], ["Ga", 0.2055, 0.1543, 0.8421], ["O", 0.8662, 0.8096, 0.5547], ["Ga", 0.2808, 0.6611, 0.7658], ["O", 0.7292, 0.7467, 0.7978], ["Ga", 0.0642, 0.3722, 0.6471], ["O", 0.674, 0.9474, 0.6148], ["O", 0.0121, 0.4359, 0.768], ["Mg", 0.3359, 0.5333, 0.6776], ["O", 0.042, 0.8843, 0.9752], ["Mg", 0.5237, 0.9588, 0.5141], ["O", 0.7483, 0.4526, 0.5315], ["O", 0.5125, 0.4328, 0.4753], ["Ga", 0.7069, 0.7775, 0.5825], ["Ga", 0.8439, 0.3569, 0.7635], ["O", 0.8922, 0.8275, 0.8766], ["O", 0.3508, 0.9813, 0.9764], ["Mg", 0.6253, 0.1519, 0.5915], ["Mg", 0.1585, 0.224, 0.9223], ["O", 0.3337, 0.3875, 0.7209], ["Mg", 0.7521, 0.5576, 0.6795], ["O", 0.5582, 0.0984, 0.7867], ["O", 0.8928, 0.9603, 0.4471], ["O", 0.5567, 0.3452, 0.8539], ["Mg", 0.0765, 0.0434, 0.6641], ["O", 0.1924, 0.7333, 0.5675], ["O", 0.28, 0.5509, 0.8656], ["O", 0.4145, 0.8552, 0.4734], ["O", 0.2385, 0.2576, 0.5456], ["O", 0.5333, 0.5236, 0.6707], ["Mg", 0.6819, 0.8393, 0.8559], ["Mg", 0.7972, 0.8772, 0.6618], ["Mg", 0.2319, 0.4551, 0.5714], ["O", 0.6732, 0.5827, 0.4479], ["O", 0.1278, 0.709, 0.7953], ["O", 0.7125, 0.0429, 0.861], ["Mg", 0.3942, 0.3236, 0.5113], ["Ga", 0.0411, 0.8498, 0.5798], ["O", 0.9488, 0.6543, 0.4473], ["Mg", 0.3853, 0.409, 0.8331], ["O", 0.3611, 0.9642, 0.551]]}, "structure_after_r2scan": {"lattice_angstrom": [[8.708, 4.354, 0.0], [-4.354, 8.708, 0.0], [0.0, 0.0, 30.836]], "sites_fractional": [["Si", 0.0234, 0.0071, 0.4177], ["Si", 0.3047, 0.1023, 0.4201], ["Si", 0.1762, 0.3915, 0.4287], ["Si", 0.5317, 0.5011, 0.429], ["Si", 0.3708, 0.797, 0.4282], ["Si", 0.734, 0.9134, 0.4285], ["Si", 0.5958, 0.2016, 0.4218], ["Si", 0.8909, 0.2984, 0.4199], ["Si", 0.8117, 0.6097, 0.4198], ["Si", 0.0889, 0.6963, 0.4195], ["C", 0.2478, 0.2539, 0.3888], ["C", 0.3511, 0.9464, 0.3884], ["C", 0.4482, 0.6486, 0.395], ["C", 0.5524, 0.3539, 0.3887], ["C", 0.6547, 0.0491, 0.3906], ["C", 0.7559, 0.7618, 0.3888], ["C", 0.8475, 0.4517, 0.3868], ["C", 0.9512, 0.1522, 0.386], ["C", 0.0546, 0.8505, 0.3851], ["C", 0.1458, 0.5437, 0.3891], ["Si", 0.1022, 0.203, 0.3521], ["Si", 0.2039, 0.8994, 0.3515], ["Si", 0.3001, 0.5967, 0.3554], ["Si", 0.399, 0.3038, 0.3539], ["Si", 0.5028, 0.9969, 0.3541], ["Si", 0.5995, 0.7039, 0.3557], ["Si", 0.6989, 0.4011, 0.3521], ["Si", 0.8005, 0.0992, 0.3525], ["Si", 0.9017, 0.8035, 0.3517], ["Si", 0.0001, 0.4983, 0.3524], ["C", 0.15, 0.05, 0.3177], ["C", 0.45, 0.15, 0.3177], ["C", 0.35, 0.45, 0.3177], ["C", 0.65, 0.55, 0.3177], ["C", 0.55, 0.85, 0.3177], ["C", 0.85, 0.95, 0.3177], ["C", 0.75, 0.25, 0.3177], ["C", 0.05, 0.35, 0.3177], ["C", 0.95, 0.65, 0.3177], ["C", 0.25, 0.75, 0.3177], ["Si", 0.0, 0.0, 0.2824], ["Si", 0.3, 0.1, 0.2824], ["Si", 0.2, 0.4, 0.2824], ["Si", 0.5, 0.5, 0.2824], ["Si", 0.4, 0.8, 0.2824], ["Si", 0.7, 0.9, 0.2824], ["Si", 0.6, 0.2, 0.2824], ["Si", 0.9, 0.3, 0.2824], ["Si", 0.8, 0.6, 0.2824], ["Si", 0.1, 0.7, 0.2824], ["C", 0.25, 0.25, 0.2471], ["C", 0.35, 0.95, 0.2471], ["C", 0.45, 0.65, 0.2471], ["C", 0.55, 0.35, 0.2471], ["C", 0.65, 0.05, 0.2471], ["C", 0.75, 0.75, 0.2471], ["C", 0.85, 0.45, 0.2471], ["C", 0.95, 0.15, 0.2471], ["C", 0.05, 0.85, 0.2471], ["C", 0.15, 0.55, 0.2471], ["Si", 0.1, 0.2, 0.2118], ["Si", 0.2, 0.9, 0.2118], ["Si", 0.3, 0.6, 0.2118], ["Si", 0.4, 0.3, 0.2118], ["Si", 0.5, 1.0, 0.2118], ["Si", 0.6, 0.7, 0.2118], ["Si", 0.7, 0.4, 0.2118], ["Si", 0.8, 0.1, 0.2118], ["Si", 0.9, 0.8, 0.2118], ["Si", 1.0, 0.5, 0.2118], ["C", 0.15, 0.05, 0.1765], ["C", 0.45, 0.15, 0.1765], ["C", 0.35, 0.45, 0.1765], ["C", 0.65, 0.55, 0.1765], ["C", 0.55, 0.85, 0.1765], ["C", 0.85, 0.95, 0.1765], ["C", 0.75, 0.25, 0.1765], ["C", 0.05, 0.35, 0.1765], ["C", 0.95, 0.65, 0.1765], ["C", 0.25, 0.75, 0.1765], ["Si", 0.0, 0.0, 0.1412], ["Si", 0.3, 0.1, 0.1412], ["Si", 0.2, 0.4, 0.1412], ["Si", 0.5, 0.5, 0.1412], ["Si", 0.4, 0.8, 0.1412], ["Si", 0.7, 0.9, 0.1412], ["Si", 0.6, 0.2, 0.1412], ["Si", 0.9, 0.3, 0.1412], ["Si", 0.8, 0.6, 0.1412], ["Si", 0.1, 0.7, 0.1412], ["C", 0.25, 0.25, 0.1059], ["C", 0.35, 0.95, 0.1059], ["C", 0.45, 0.65, 0.1059], ["C", 0.55, 0.35, 0.1059], ["C", 0.65, 0.05, 0.1059], ["C", 0.75, 0.75, 0.1059], ["C", 0.85, 0.45, 0.1059], ["C", 0.95, 0.15, 0.1059], ["C", 0.05, 0.85, 0.1059], ["C", 0.15, 0.55, 0.1059], ["Si", 0.1006, 0.2008, 0.0729], ["Si", 0.1995, 0.8959, 0.0707], ["Si", 0.2989, 0.6007, 0.068], ["Si", 0.3991, 0.3009, 0.0728], ["Si", 0.501, 0.9947, 0.0711], ["Si", 0.5999, 0.7003, 0.0675], ["Si", 0.7018, 0.4009, 0.0715], ["Si", 0.7982, 0.0968, 0.0717], ["Si", 0.8957, 0.7993, 0.0687], ["Si", 0.0027, 0.5017, 0.0698], ["C", 0.1471, 0.0494, 0.0397], ["C", 0.4524, 0.1506, 0.0407], ["C", 0.3482, 0.4445, 0.0352], ["C", 0.6538, 0.5459, 0.0328], ["C", 0.5437, 0.849, 0.0306], ["C", 0.8399, 0.9507, 0.0334], ["C", 0.753, 0.2486, 0.0391], ["C", 0.0547, 0.3479, 0.0366], ["C", 0.9501, 0.6494, 0.0318], ["C", 0.2465, 0.7504, 0.0287], ["Si", 0.9948, 0.0123, 0.0047], ["Si", 0.3026, 0.0978, 0.0101], ["Si", 0.2053, 0.3776, 0.9996], ["Si", 0.5035, 0.4756, 0.0013], ["Si", 0.3878, 0.8193, 0.9905], ["Si", 0.681, 0.9236, 0.9931], ["Si", 0.6004, 0.2039, 0.0068], ["Si", 0.9043, 0.2885, 0.0052], ["Si", 0.813, 0.5686, 0.9969], ["Si", 0.0838, 0.7297, 0.9945], ["Mg", 0.0536, 0.1714, 0.5534], ["O", 0.44, 0.1504, 0.6224], ["O", 0.231, 0.3235, 0.813], ["O", 0.7409, 0.5971, 0.6113], ["Mg", 0.24, 0.8552, 0.5143], ["O", 0.997, 0.8602, 0.6433], ["O", 0.9584, 0.5075, 0.6678], ["O", 0.8596, 0.4184, 0.9765], ["O", 0.2644, 0.032, 0.8015], ["O", 0.6865, 0.9615, 0.7088], ["Mg", 0.5988, 0.6766, 0.9323], ["Ga", 0.3079, 0.1066, 0.5822], ["O", 0.0914, 0.664, 0.9461], ["O", 0.5208, 0.1901, 0.7003], ["Mg", 0.1697, 0.3252, 0.7483], ["O", 0.2555, 0.4257, 0.6352], ["Ga", 0.8359, 0.4385, 0.5875], ["O", 0.1622, 0.0524, 0.4454], ["Mg", 0.5639, 0.4549, 0.6123], ["O", 0.0227, 0.3403, 0.4484], ["O", 0.2167, 0.745, 0.4495], ["O", 0.9463, 0.9374, 0.795], ["O", 0.4074, 0.8294, 0.7547], ["Ga", 0.9365, 0.68, 0.909], ["O", 0.474, 0.8802, 0.8504], ["Ga", 0.4406, 0.9674, 0.7981], ["O", 0.7448, 0.2507, 0.4487], ["O", 0.1367, 0.0614, 0.6053], ["O", 0.7961, 0.6427, 0.9505], ["O", 0.6453, 0.0801, 0.9767], ["Mg", 0.5806, 0.5602, 0.5234], ["O", 0.6221, 0.643, 0.8728], ["Ga", 0.6602, 0.1994, 0.8369], ["O", 0.1282, 0.2327, 0.6852], ["Mg", 0.1276, 0.9173, 0.7753], ["Mg", 0.5372, 0.0079, 0.6625], ["O", 0.4485, 0.1527, 0.4466], ["O", 0.409, 0.854, 0.6521], ["O", 0.8368, 0.7338, 0.7064], ["Mg", 0.2771, 0.5895, 0.9271], ["O", 0.6847, 0.9033, 0.4776], ["O", 0.0142, 0.3685, 0.5889], ["O", 0.0778, 0.963, 0.5285], ["Mg", 0.1037, 0.4916, 0.8287], ["O", 0.4403, 0.5794, 0.7922], ["O", 0.2635, 0.416, 0.4703], ["Mg", 0.9377, 0.7414, 0.8204], ["O", 0.1642, 0.9508, 0.7144], ["O", 0.7101, 0.3143, 0.61], ["O", 0.9365, 0.5624, 0.8616], ["Mg", 0.4205, 0.9724, 0.9069], ["O", 0.5728, 0.1694, 0.5288], ["Ga", 0.7324, 0.2655, 0.5167], ["O", 0.3832, 0.7819, 0.9378], ["O", 0.4429, 0.4678, 0.5612], ["Mg", 0.7332, 0.4761, 0.8573], ["O", 0.658, 0.8563, 0.9468], ["Mg", 0.9196, 0.0278, 0.8547], ["Mg", 0.3387, 0.2553, 0.6714], ["Ga", 0.6628, 0.1289, 0.7345], ["O", 0.8034, 0.3191, 0.8212], ["O", 0.5534, 0.3332, 0.9782], ["O", 0.8647, 0.1471, 0.532], ["O", 0.9582, 0.1537, 0.977], ["Mg", 0.8058, 0.8719, 0.7537], ["Mg", 0.3917, 0.7955, 0.5902], ["Mg", 0.5368, 0.385, 0.7199], ["O", 0.7045, 0.4743, 0.7426], ["O", 0.253, 0.2237, 0.981], ["O", 0.0579, 0.1584, 0.8739], ["O", 0.1795, 0.4277, 0.9509], ["Mg", 0.6226, 0.6351, 0.7693], ["O", 0.2299, 0.6721, 0.7076], ["Ga", 0.3107, 0.8489, 0.7007], ["Mg", 0.4376, 0.6817, 0.8506], ["Mg", 0.0234, 0.6915, 0.6849], ["O", 0.8277, 0.2093, 0.733], ["O", 0.3273, 0.1413, 0.8917], ["O", 0.4597, 0.5695, 0.9622], ["Mg", 0.8811, 0.9534, 0.5127], ["O", 0.5627, 0.7491, 0.5522], ["Ga", 0.2186, 0.158, 0.8425], ["O", 0.8792, 0.8144, 0.5587], ["Ga", 0.2906, 0.6614, 0.7668], ["O", 0.7376, 0.7561, 0.7998], ["Ga", 0.0725, 0.3758, 0.6486], ["O", 0.6784, 0.9431, 0.6163], ["O", 0.0213, 0.4422, 0.7695], ["Mg", 0.3441, 0.5384, 0.678], ["O", 0.0414, 0.8836, 0.9759], ["Mg", 0.5343, 0.9456, 0.5156], ["O", 0.7575, 0.4463, 0.531], ["O", 0.5137, 0.4334, 0.4758], ["Ga", 0.7189, 0.7722, 0.5842], ["Ga", 0.8523, 0.3651, 0.7652], ["O", 0.9006, 0.8329, 0.8781], ["O", 0.3507, 0.9816, 0.9767], ["Mg", 0.6283, 0.1431, 0.5917], ["Mg", 0.17, 0.2327, 0.9214], ["O", 0.3372, 0.3953, 0.7224], ["Mg", 0.76, 0.5571, 0.6812], ["O", 0.5708, 0.1038, 0.7881], ["O", 0.8932, 0.9617, 0.4466], ["O", 0.5651, 0.3484, 0.856], ["Mg", 0.0852, 0.0424, 0.6656], ["O", 0.2039, 0.7386, 0.5713], ["O", 0.2878, 0.555, 0.8664], ["O", 0.4193, 0.8509, 0.4741], ["O", 0.2474, 0.2501, 0.5475], ["O", 0.5418, 0.5193, 0.6715], ["Mg", 0.6908, 0.8451, 0.8581], ["Mg", 0.8043, 0.8799, 0.6636], ["Mg", 0.2422, 0.4462, 0.5728], ["O", 0.6753, 0.58, 0.4473], ["O", 0.1391, 0.7124, 0.7968], ["O", 0.7223, 0.0482, 0.8633], ["Mg", 0.4014, 0.3163, 0.5116], ["Ga", 0.057, 0.8634, 0.5833], ["O", 0.9501, 0.6545, 0.4469], ["Mg", 0.3953, 0.4135, 0.8345], ["O", 0.3747, 0.9597, 0.5528]]}, "definitions": "The barrier for holes is the channel's valence edge less the insulator's, and that for electrons is the insulator's conduction edge less the channel's. By our own rule, the glass's valence edge passes over one filled level for every 20 anions, which in oxides usually puts it 0.2 to 0.7 eV under the highest, and with nitrogen can put it further. Its conduction edge passes over up to as many empty levels that are spread over fewer than ten atoms.", "run_times": ["r²SCAN and HSE06 on the channel's crystal in our DFT code (8 atoms): 9 s on 16 vCPUs (AMD EPYC).", "melt, quench and vibrations of the glass with PET-MAD, 6 runs (129 atoms): 2,548 to 2,621 s each on 4 vCPUs (AMD EPYC).", "r²SCAN relaxation of the glass in our DFT code, 6 runs (129 atoms): 105 to 604 s each on 16 vCPUs (AMD EPYC, Intel Xeon).", "levels of the glass in our DFT code, once with HSE06 and twice with dielectric-dependent PBE0, 6 runs (129 atoms): 422 to 652 s each on 16 vCPUs (AMD EPYC, Intel Xeon).", "melt and quench of the insulator on the channel with PET-MAD, 10 runs (251 atoms): 547 to 1,607 s each on 16 vCPUs (AMD EPYC, Intel Xeon).", "r²SCAN relaxation of the stack in our DFT code, 10 runs (251 atoms): 83 to 375 s each on 16 vCPUs (AMD EPYC, Intel Xeon)."]}